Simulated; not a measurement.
{"formula": "FeRh4Zn2Sn", "space_group": "P4/mmm", "property": "plasma frequency and Fermi velocity", "method": {"name": "r²SCAN", "program": "The DFT code and BoltzTraP2 26.3.1", "known_error": "In our tests on 28 metals, its plasma frequencies missed the measured ones by 13% in the median and were mostly too high, most of all in the magnets Fe and FeSn, at 1.7 and 2.6 times the measured."}, "notes": ["BoltzTraP2 interpolated the bands from 180 irreducible k-points. The sums over the Fermi surface are at 300 K, without spin–orbit coupling. The plasma frequency is Drude's, unscreened. All electrons are taken to have one mean free path λ, which isn't calculated. Correlations that make electrons heavier are left out.", "These are the figures of the magnetic order that is given, and can change much with that order.", "The remaining notes are on the crystal's structure and ground state.", "r²SCAN puts the magnetic metals Cr, Fe and Co too low in energy beside many of their compounds, so one that has been made can seem unstable, most of all where that element is among its competing phases.", "r²SCAN can give a metal moments that are too large, or that the real one lacks, and can choose the wrong order."], "values": {"plasma_frequency_eV": 4.2, "rms_fermi_velocity_1e5_m_per_s": 7.1, "resistivity_times_mean_free_path_1e-16_ohm_m2": 21.9, "lowest_plasma_frequency_eV": 4.01, "highest_plasma_frequency_eV": 4.29, "resistivity_times_mean_free_path_along_best_axis_1e-16_ohm_m2": 20.5, "resistivity_times_mean_free_path_along_worst_axis_1e-16_ohm_m2": 25.3, "spin_polarisation_of_current_percent": 43}, "structure": {"cell": {"a": 4.3, "c": 6.093}, "sites": [["Fe", "1a", 0, 0, 0], ["Rh", "4i", 0, 0.5, 0.2427], ["Zn", "1b", 0, 0, 0.5], ["Zn", "1c", 0.5, 0.5, 0], ["Sn", "1d", 0.5, 0.5, 0.5]], "relaxed_in": "r²SCAN", "starting_structure": "a calculated one from the Open Quantum Materials Database"}, "ground_state": {"method": "r²SCAN", "program": "dft", "energy_above_hull_meV_per_atom": 8, "magnetic_order": "ferromagnetic"}, "notes_on_the_results": {"notes": ["The plasma frequency is 4.29 eV in the ab plane and 4.01 along c, with a root mean square of 4.20.", "The resistivity times λ is 20.5 × 10⁻¹⁶ Ω m² in the ab plane and 25.3 along c, with a harmonic mean of 21.9.", "The mean plasma frequency is 3.55 eV for the majority spin and 2.25 eV for the minority spin, which add in squares. In these sums the two spins have 0.08 and 0.11 states per eV and atom, with root-mean-square velocities of 9.33 and 4.96 × 10⁵ m/s. With one relaxation time, the current's spin polarisation is 43%, in favour of the majority spin."]}, "run_times": {"this_property": ["r²SCAN single point with band energies, 3 runs (8 atoms, 784 k-points, spin-polarised): from 10 s (bands at 75 k-points) to 16 s (bands at 320 k-points) on 16 vCPUs (AMD EPYC), summing to 38 s.", "BoltzTraP2, band interpolation and Boltzmann transport, 2 runs (8 atoms): 18 s (12 bands, 180 irreducible k-points) and 19 s (11 bands, 75 irreducible k-points) on 4 vCPUs (AMD EPYC).", "Together these used 13 vCPU-minutes."]}}